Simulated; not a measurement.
{"formula": "LaMgNiAl", "space_group": "Amm2", "property": "Bader charges", "method": {"name": "r²SCAN, with Bader's analysis of the density", "program": "our DFT code", "known_error": "In our tests on over 100 crystals, our DFT code's and VASP's mean charges of an element differed by 0.01 e in the median, and by about 0.3 e at most, in perchlorates, where our DFT code's match a calculation with all the electrons."}, "notes": ["Sites are numbered by element in the order of the structure's list, and are given only where an element's atoms differ by 0.05 e or more.", "A Bader charge is not an oxidation state: in a salt it's usually smaller, and in an alloy it also counts how the atoms share the space.", "Our own script averages the atoms' charges, and gives any maximum of the density on a bond between two like atoms of a non-metal or metalloid to those atoms.", "Electrons between the atoms, as in an electride, count as an atom's unless the density has a maximum there."], "values": {"mean_charges_e": {"La": 1.1, "Mg": 1.34, "Ni": -2.37, "Al": -0.07}, "charges_of_unlike_sites_e": {"La1": 1.12, "La2": 1.07, "Ni1": -2.59, "Ni2": -2.14}, "mean_basin_volumes_Å3": {"La": 24.6, "Mg": 8.1, "Ni": 28.0, "Al": 21.1}}, "structure": {"cell": {"a": 7.527, "b": 4.347, "c": 10.005}, "sites": [["La", "2a", 0, 0, 0], ["La", "2b", 0.5, 0, 0.1074], ["Mg", "4c", 0.1992, 0, 0.7182], ["Ni", "2a", 0, 0, 0.2866], ["Ni", "2b", 0.5, 0, 0.8561], ["Al", "4c", 0.3089, 0, 0.3965]], "relaxed_in": "r²SCAN", "starting_structure": "a calculated one from the Open Quantum Materials Database"}, "ground_state": {"method": "r²SCAN", "program": "our DFT code", "energy_above_hull_meV_per_atom": 34, "magnetic_order": "none"}, "run_times": {"this_property": ["Our DFT code, r²SCAN single point with Bader charges (8 atoms, 540 k-points): 48 s on 4 vCPUs (AMD EPYC)."]}}